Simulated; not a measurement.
{"formula": "HfFe3P2", "space_group": "C2/m", "property": "plasma frequency and Fermi velocity", "method": {"name": "r²SCAN", "program": "The DFT code and BoltzTraP2 26.3.1", "known_error": "In our tests on 28 metals, its plasma frequencies missed the measured ones by 13% in the median and were mostly too high, most of all in the magnets Fe and FeSn, at 1.7 and 2.6 times the measured."}, "notes": ["BoltzTraP2 interpolated the bands from 1926 irreducible k-points. The sums over the Fermi surface are at 300 K, without spin–orbit coupling. The plasma frequency is Drude's, unscreened. All electrons are taken to have one mean free path λ, which isn't calculated. Correlations that make electrons heavier are left out.", "These are the figures of the magnetic order that is given, and can change much with that order.", "The remaining notes are on the crystal's structure and ground state.", "r²SCAN puts the magnetic metals Cr, Fe and Co too low in energy beside many of their compounds, so one that has been made can seem unstable, most of all where that element is among its competing phases.", "In square sheets of Fe in tetrahedra, r²SCAN gives moments that are too large, and often a gap. Real crystals with such sheets are mostly metals, with smaller moments or, as in FeSe and LiFeAs, no magnetic order.", "r²SCAN can give a metal moments that are too large, or that the real one lacks, and can choose the wrong order."], "caution": "The crystal's structure or ground state is in some doubt; see the notes after the results.", "values": {"plasma_frequency_eV": 1.65, "rms_fermi_velocity_1e5_m_per_s": 1.86, "resistivity_times_mean_free_path_1e-16_ohm_m2": 37.0, "lowest_plasma_frequency_eV": 1.26, "highest_plasma_frequency_eV": 1.98, "resistivity_times_mean_free_path_along_best_axis_1e-16_ohm_m2": 26.8, "resistivity_times_mean_free_path_along_worst_axis_1e-16_ohm_m2": 56.1, "spin_polarisation_of_current_percent": -30}, "structure": {"cell": {"a": 14.591, "b": 3.657, "c": 8.773, "beta": 105.73}, "sites": [["Hf", "2a", 0, 0, 0], ["Hf", "4i", 0.1597, 0, 0.7043], ["Fe", "2d", 0, 0.5, 0.5], ["Fe", "4i", 0.0393, 0, 0.3529], ["Fe", "4i", 0.2119, 0, 0.3918], ["Fe", "4i", 0.3201, 0, 0.0257], ["Fe", "4i", 0.3815, 0, 0.796], ["P", "4i", 0.1991, 0, 0.1354], ["P", "4i", 0.3534, 0, 0.5358], ["P", "4i", 0.458, 0, 0.2066]], "relaxed_in": "r²SCAN", "starting_structure": "a calculated one from the Alexandria database"}, "ground_state": {"method": "r²SCAN", "program": "dft", "energy_above_hull_meV_per_atom": 37, "magnetic_order": "ferrimagnetic", "kind_of_order_is_decided_in_this_method": false}, "notes_on_the_results": {"notes": ["The plasma frequency is 1.98 eV along b, 1.63 at 2° from c and 1.26 at 2° from the normal to the bc plane, with a root mean square of 1.65.", "The resistivity times λ is 26.8 × 10⁻¹⁶ Ω m² along b, 38.4 at 7° from the normal to the ab plane and 56.1 at 7° from a, with a harmonic mean of 37.0.", "The mean plasma frequency is 0.98 eV for the majority spin and 1.33 eV for the minority spin, which add in squares. In these sums the two spins have 0.12 and 0.25 states per eV and atom, with root-mean-square velocities of 1.93 and 1.83 × 10⁵ m/s. With one relaxation time, the current's spin polarisation is 30%, in favour of the minority spin.", "The remaining notes are on the crystal's structure and ground state.", "The magnetic order is undecided, since the lowest states are too close to rank with confidence."]}, "run_times": {"this_property": ["r²SCAN single point with band energies, 11 runs (18 atoms, 432 k-points, spin-polarised): from 62 s to 3.4 min (both of those: bands at 320 k-points) on 16 vCPUs, summing to 20 min.", "BoltzTraP2, band interpolation and Boltzmann transport, 4 runs (18 atoms, 15 bands): from 7 s (111 irreducible k-points) to 29 s (1,926 irreducible k-points) on 4 vCPUs (AMD EPYC), summing to 53 s.", "Together these used 5.5 vCPU-hours."]}}